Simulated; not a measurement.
{"formula": "HfPt8", "space_group": "I4/mmm", "property": "Bader charges", "method": {"name": "r²SCAN, with Bader's analysis of the density", "program": "our DFT code", "known_error": "In our tests on over 100 crystals, our DFT code's and VASP's mean charges of an element differed by 0.01 e in the median, and by about 0.3 e at most, in perchlorates, where our DFT code's match a calculation with all the electrons."}, "notes": ["Sites are numbered by element in the order of the structure's list, and are given only where an element's atoms differ by 0.05 e or more.", "A Bader charge is not an oxidation state: in a salt it's usually smaller, and in an alloy it also counts how the atoms share the space.", "Our own script averages the atoms' charges, and gives any maximum of the density on a bond between two like atoms of a non-metal or metalloid to those atoms.", "Electrons between the atoms, as in an electride, count as an atom's unless the density has a maximum there.", "The values leave out spin–orbit coupling."], "structure": {"cell": {"a": 8.431, "c": 3.96}, "sites": [["Hf", "2a", 0, 0, 0], ["Pt", "8h", 0.3357, 0.3357, 0], ["Pt", "8i", 0.3316, 0, 0]], "relaxed_in": "r²SCAN", "starting_structure": "a calculated one, made by putting other elements into a structure from the Materials Project or the Crystallography Open Database and relaxing it with the learned potential PET-OMat"}, "values": {"mean_charges_e": {"Hf": 2.02, "Pt": -0.25}, "charges_of_unlike_sites_e": {"Pt1": -0.31, "Pt2": -0.2}, "mean_basin_volumes_Å3": {"Hf": 10.9, "Pt": 16.2}}, "ground_state": {"method": "r²SCAN", "program": "our DFT code", "energy_above_hull_meV_per_atom": 0, "magnetic_order": "none"}, "run_times": {"this_property": ["Our DFT code, r²SCAN single point with Bader charges (9 atoms, 648 k-points): 29 s on 4 vCPUs (AMD EPYC)."]}}